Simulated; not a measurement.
{"title": "On α-AlF₃(01-12) with one added AlF₃ unit, AlCl(CH₃)₂ hands one CH₃ to one Al atom that has 1 already, and leaves with one of the surface's halogen atoms", "sort": "barrier of a ligand exchange", "process": "A model of a step in thermal atomic layer etching. Materials and reagents are varied systematically, so this pair needn't be a known or workable etch.", "equation": "F* + AlCl(CH₃)₂ → CH₃* + AlFCl(CH₃)", "notation": "A star marks what is bound to the surface. Each gas is the one written molecule, though some would condense or form dimers, as those of Al and Ga do strongly.", "surface": "α-AlF₃(01-12) with one added AlF₃ unit. The reacting atom is the added Al. Before any exchange it has 5 F as neighbours, of which 1 F is terminal. Only paths that hand the ligand to that atom were searched. It already carries 1 CH₃ in place of as many of the surface's F, in the lowest form that a search with the potential and DFT's relaxations found.", "series": [{"series": "On fluorides and fluorinated surfaces, AlCl(CH₃)₂ hands one CH₃ to a metal atom that has 1 already, and leaves with one of the surface's halogen atoms", "what_changes": "the surface", "here": "α-AlF₃(01-12) with one added AlF₃ unit"}, {"series": "On surfaces of AlF₃, AlCl(CH₃)₂ hands one CH₃ to a metal atom that has 1 already, and leaves with one of the surface's halogen atoms", "what_changes": "the face or the site", "here": "α-AlF₃(01-12) with one added AlF₃ unit"}, {"series": "On α-AlF₃(01-12) with one added AlF₃ unit, AlCl(CH₃)₂ hands one CH₃ after another to one Al atom", "what_changes": "the number that the atom has already", "here": 1}], "method": {"slab": "The slab was cut from the crystal, at r²SCAN+rVV10's lattice, as a stoichiometric and nonpolar one whose ending the learned potential PET-MAD chose. Both its sides were relaxed in r²SCAN+rVV10 before its lowest atoms were held. One formula unit was then put on top, in the lowest place that the potential found, as a model of a rough surface. For this record DFT relaxed all but the 56 held atoms of the slab's 199 (Al₄₉CH₃F₁₄₆), in a periodic cell of 13.87 by 13.87 Å at 88° (1.92 nm²) that is 27.5 Å high.", "dft": "Plane-wave PAW DFT, with a cutoff of 570 eV (around which the plane waves fade out), the Γ point alone, Gaussian smearing of 0.02 eV and a dipole correction. Each gas is one molecule in a box, at the same cutoff. Structures were converged on r²SCAN+rVV10's own forces, to 0.03 eV/Å unless a doubt says otherwise, by our optimiser, in which a learned potential only chooses the next point. Each energy is then a single point with a search for lower electronic states, magnetic ones included. The values in HSE06-D3(BJ), rev-vdW-DF2, RPBE and ωB97M-V are such single points on r²SCAN+rVV10's structures, and not those methods' own minima or saddles. RPBE has no dispersion term, so can put a state that dispersion binds, as it does a large adsorbed molecule, far too high.", "search": "Paths were searched with the potential PET-MAD (PET-MAD-S 1.6, learned from r²SCAN without spin), with D3(BJ) added. From 32 choices of reacting atoms it relaxed 279 poses with the bonds half made, tried to climb from 51 of them to saddles, and drove the bonds from 20 other starts, and found 25 paths, repeats included. The choices were of these sorts: Al goes to a bridging F that isn't bonded to that Al atom; Al goes to a bridging F of the same Al atom. 4 of the lowest paths were then tried in DFT. The record gives one that runs downhill from the gas if there is one, and otherwise the lowest, preferring those without side reactions. Each saddle has a negative curvature in DFT, and was followed down on both sides. A lower path, or another reaction altogether, may exist. Any barrier between the gas and the path's start wasn't searched for in DFT. Where a path's products lie above its saddle, it was ranked mostly by their energy in the potential. The potential also searched for deeper bound states, from about 30 starts in which the ligand had already passed. In r²SCAN+rVV10, none had a rise to the products over 0.1 eV above the path's largest.", "zero_point_terms": "They are harmonic, from the vibrations of 19 atoms at and around the reacting bonds, with all the others held. None is given for a value whose free molecule isn't wholly among those atoms.", "warnings": "The optimiser's points go through the program's interface for dynamics, which can warn of a trajectory's energy whenever the search jumps to an unrelated structure. A real change of electronic state at a given structure shows against its single point, and is then listed as a doubt."}, "known_errors": ["This sort missed our check against the temperatures at which chlorosilanes begin to exchange Cl for F on fluoride powders, which tests only an order. Over 14 cases, the path's highest point over the free reagent in r²SCAN+rVV10 put 16 of 22 like pairs (73%) in the measured order, where the mark was 75% and chance gives 50%. No other reagent or sort of surface was tested. Si(CH₃)₄, which doesn't react, lay above SiCl₄ on 5 of the 5 fluorides that have both values, where the mark was 5 of 6. No single step's measured barrier was found.", "A search with twice the effort and another seed led DFT to a highest saddle or a product over 0.1 eV lower in 8 of 28 repeated cases (by up to 1.19 eV), and to another sort of outcome in 3. On bare oxides alone, it found a lower one in 4 of 7. A finer k-mesh changed 14 cases' energies by 0.003 eV on average (0.4% of their mean size), and by at most 0.01.", "Molecules and crystals passed our check of the changes between like cases, against measured or tabulated enthalpies, which include the vibrations that these energies lack. r²SCAN+rVV10's mean errors, with their shares of the enthalpies' mean size, were 0.17 eV (5%) for 19 sublimations of halides, 0.10 eV (9%) for 13 gaseous dimers and adducts, 0.31 eV (33%) for 9 gas reactions that each exchange two to four F for Cl (half of it from InF₃ alone) and 0.33 eV (35%) for 4 reactions that form gaseous acetylacetonates. In the first two groups its values mostly lie above the enthalpies. On r²SCAN+rVV10's structures the four shares were 4, 8, 50 and 52% in HSE06-D3(BJ); 11, 10, 39 and 46% in rev-vdW-DF2; 43, 42, 41 and 53% in RPBE; 4, 5, 35 and 24% in ωB97M-V.", "Energies are electronic ones, extrapolated to no smearing, with no zero-point, thermal or entropy terms and no spin–orbit coupling. They hold for this slab and coverage, and the slab's size wasn't varied for this case."], "doubts": ["Some of these results are doubtful; see the notes after them."], "reacting_bonds": {"site_and_mechanism": "Al goes to a bridging F of the same Al atom", "bonds_to_form": ["C202–Al193", "Al200–F195"], "bonds_to_break": ["Al200–C202"], "bonds_free_to_break_or_stay": ["F195–Al34", "F195–Al193"]}, "outcome": "One saddle was found on the path. The step's largest rise is from the path's end to the products apart.", "values": [{"quantity": "barrier, for a part of the step", "definition": "The energy of the saddle less that of the adsorbed complex. The path itself starts 1.24 eV above the latter, and no barrier between those two was calculated.", "eV": {"r²SCAN+rVV10": 1.69, "HSE06-D3(BJ)": 1.65, "rev-vdW-DF2": 1.55, "RPBE": 1.39, "ωB97M-V": 1.65}, "agreement": "The slab's 4 methods with dispersion span 0.14 eV, or 8% of r²SCAN+rVV10's value.", "zero_point_term_to_add_eV": {"r²SCAN+rVV10": -0.02}}, {"quantity": "saddle's energy from the gas, for a part of the step", "definition": "The energy of the saddle less that of the reactants apart. It's negative where the saddle lies below the gas's level.", "eV": {"r²SCAN+rVV10": -0.57, "HSE06-D3(BJ)": -0.52, "rev-vdW-DF2": -0.39, "RPBE": 0.41, "ωB97M-V": -0.55}, "agreement": "The slab's 4 methods with dispersion agree on the sign, and span 0.18 eV, or 32% of r²SCAN+rVV10's value. RPBE, without dispersion, has the opposite sign to r²SCAN+rVV10."}, {"quantity": "reverse barrier, for a part of the step", "definition": "The energy of the saddle less that of the path's end.", "eV": {"r²SCAN+rVV10": 1.97, "HSE06-D3(BJ)": 2.0, "rev-vdW-DF2": 1.95, "RPBE": 1.98, "ωB97M-V": 1.97}, "agreement": "The slab's 4 methods with dispersion span 0.05 eV, or 3% of r²SCAN+rVV10's value.", "zero_point_term_to_add_eV": {"r²SCAN+rVV10": 0.0}}, {"quantity": "largest rise", "definition": "Each method's own largest rise from one state to a later one, between the reactants and the products, among the states that it calculated. In r²SCAN+rVV10 it's from the path's end to the products apart.", "eV": {"r²SCAN+rVV10": 3.03, "HSE06-D3(BJ)": 2.89, "rev-vdW-DF2": 2.62, "RPBE": 1.67, "ωB97M-V": 2.94}, "agreement": "The slab's 4 methods with dispersion span 0.41 eV, or 14% of r²SCAN+rVV10's value."}, {"quantity": "adsorption energy", "definition": "The energy of the adsorbed complex less that of the reactants apart. It's negative where the gas binds. That state is a chemically bound adduct, with Al200–F180 formed. Only places near the reacting sites were searched.", "eV": {"r²SCAN+rVV10": -2.26, "HSE06-D3(BJ)": -2.17, "rev-vdW-DF2": -1.93, "RPBE": -0.98, "ωB97M-V": -2.19}, "agreement": "The slab's 4 methods with dispersion agree on the sign, and span 0.33 eV, or 15% of r²SCAN+rVV10's value. RPBE, without dispersion, has the same sign as r²SCAN+rVV10."}, {"quantity": "reaction energy", "definition": "The energy of the products apart less that of the reactants apart. It's negative where the step releases energy. The surface after was relaxed from this path's end, and may not be in its lowest form.", "eV": {"r²SCAN+rVV10": 0.5, "HSE06-D3(BJ)": 0.38, "rev-vdW-DF2": 0.28, "RPBE": 0.1, "ωB97M-V": 0.42}, "agreement": "The slab's 4 methods with dispersion agree on the sign, and span 0.22 eV, or 44% of r²SCAN+rVV10's value. RPBE, without dispersion, has the same sign as r²SCAN+rVV10."}, {"quantity": "reaction energy before anything leaves", "definition": "The energy of the path's end less that of the reactants apart.", "eV": {"r²SCAN+rVV10": -2.54, "HSE06-D3(BJ)": -2.52, "rev-vdW-DF2": -2.34, "RPBE": -1.57, "ωB97M-V": -2.51}, "agreement": "The slab's 4 methods with dispersion agree on the sign, and span 0.20 eV, or 8% of r²SCAN+rVV10's value. RPBE, without dispersion, has the same sign as r²SCAN+rVV10."}, {"quantity": "desorption energy of what leaves", "definition": "The energy of the products apart less that of the path's end. It includes the surface's relaxation afterwards, and no barrier to it was searched for.", "eV": {"r²SCAN+rVV10": 3.03, "HSE06-D3(BJ)": 2.89, "rev-vdW-DF2": 2.62, "RPBE": 1.67, "ωB97M-V": 2.94}, "agreement": "The slab's 4 methods with dispersion agree on the sign, and span 0.41 eV, or 14% of r²SCAN+rVV10's value. RPBE, without dispersion, has the same sign as r²SCAN+rVV10."}], "notes": ["Where two minima follow each other on the path, the saddle between them wasn't located. They can differ in conformation or in bonding.", "The bond Al200–F195 is already made at the path's start, so the reagent is chemically bound there, and any barrier to that bond's forming is unknown.", "No rate is given, since the barrier or the vibrations that were calculated don't support one."], "states": {"about": "All of these are r²SCAN+rVV10's, unless a key names another method. An atom's number is its place in the cell, and a bonded neighbour is any atom within about 1.3 times the sum of the covalent radii, which at a saddle can be a mere contact. Energies count from the surface before the step, with any arriving gas far away. An imaginary wavenumber is from DFT's curvature along a direction that the optimiser's model gave, so its size is a lower limit. Stiff vibrations are the harmonic ones above 1300 cm⁻¹, of the atoms around the reacting bonds alone. A slab's gap and edges are those of the whole thin slab at its k-points, surface states and underside included, so they aren't the material's own. Where a molecule has no bound empty level, its LUMO is a state of its box. The dipole is the whole cell's, and is positive where its positive end is on top.", "in_order": [{"state": "the surface before the step", "is": "a minimum", "lengths_Å": {"F195–Al34": 1.82, "F195–Al193": 1.88}, "bonded_neighbours_Å": {"Al34": "F149 1.78, F150 1.78, F174 1.80, F151 1.81, F195 1.82, F153 1.82", "Al193": "F181 1.85, F194 1.88, F195 1.88, F183 1.89, C196 1.91", "F195": "Al34 1.82, Al193 1.88"}, "bader_charges_e": {"Al34": 2.66, "Al193": 2.55, "F195": -0.89}, "gap_eV": {"r²SCAN+rVV10": 5.41, "HSE06-D3(BJ)": 6.38}, "band_edges_from_the_vacuum_eV": {"r²SCAN+rVV10": {"highest_filled": -8.26, "lowest_empty": -2.85}, "HSE06-D3(BJ)": {"highest_filled": -8.98, "lowest_empty": -2.6}}, "dipole_e_Å": 0.62}, {"state": "the arriving gas", "is": "a molecule of AlC₂H₆Cl", "lengths_Å": {"Al200–C202": 1.94}, "stiff_vibrations_per_cm": [1443, 1444, 3025, 3088, 3107], "bonded_neighbours_Å": {"Al200": "C206 1.94, C202 1.94, Cl201 2.11", "C202": "H203 1.09, H205 1.09, H204 1.09, Al200 1.94"}, "bader_charges_e": {"Al200": 2.36, "C202": -0.77}, "homo_lumo_gap_eV": {"r²SCAN+rVV10": 5.82, "HSE06-D3(BJ)": 6.49}}, {"state": "the adsorbed complex", "is": "a minimum off the path, the lowest that was found with the gas whole, which may lie at another site", "energy_eV": -2.26, "lengths_Å": {"Al200–C202": 1.94, "Al200–F180": 1.82, "Cl201–Al31": 2.32}, "stiff_vibrations_per_cm": [1441, 1448, 3011, 3081, 3105], "bonded_neighbours_Å": {"Al31": "F141 1.78, F143 1.79, F140 1.80, F142 1.83, F144 1.83, Cl201 2.32", "F180": "Al36 1.77, Al200 1.82", "Al200": "F180 1.82, C202 1.94, C206 1.94, Cl201 2.29", "Cl201": "Al200 2.29, Al31 2.32", "C202": "H205 1.09, H204 1.09, H203 1.09, Al200 1.94"}, "bader_charges_e": {"Al31": 2.64, "F180": -0.91, "Al200": 2.43, "Cl201": -0.83, "C202": -0.76, "sum over the atoms from the gas": 0.09}, "gap_eV": {"r²SCAN+rVV10": 4.39, "HSE06-D3(BJ)": 5.27}, "dipole_e_Å": 0.93, "other_bonds_since_the_reactants": "Al31–Cl201 and F180–Al200 formed"}, {"state": "the path's start", "is": "a minimum", "energy_eV": -1.01, "lengths_Å": {"C202–Al193": 4.2, "Al200–F195": 1.84, "Al200–C202": 1.96, "F195–Al34": 1.78, "F195–Al193": 3.65}, "other_bonds_since_the_reactants": "Al193–Cl201 formed"}, {"state": "the saddle", "is": "a saddle", "energy_eV": -0.57, "lengths_Å": {"C202–Al193": 2.87, "Al200–F195": 1.84, "Al200–C202": 1.99, "F195–Al34": 1.76, "F195–Al193": 3.49}, "angles_deg": {"Al200–C202–Al193": 93, "F195–Al193–C202": 55, "C202–Al200–F195": 102, "Al34–F195–Al200": 162, "Al193–F195–Al200": 78}, "imaginary_wavenumber_per_cm": 57, "stiff_vibrations_per_cm": [1428, 1470, 2987, 3047, 3108], "bonded_neighbours_Å": {"Al34": "F195 1.76, F150 1.78, F149 1.78, F174 1.81, F151 1.81, F153 1.82", "Al193": "F194 1.81, F181 1.81, F183 1.84, C196 1.91", "F195": "Al34 1.76, Al200 1.84", "Al200": "F195 1.84, C206 1.94, C202 1.99, Cl201 2.15", "C202": "H203 1.09, H205 1.10, H204 1.10, Al200 1.99"}, "bader_charges_e": {"Al34": 2.66, "Al193": 2.51, "F195": -0.92, "Al200": 2.45, "C202": -0.74}, "gap_eV": {"r²SCAN+rVV10": 3.67, "HSE06-D3(BJ)": 4.52}, "dipole_e_Å": 0.43}, {"state": "intermediate 1", "is": "a minimum", "energy_eV": -0.7, "lengths_Å": {"C202–Al193": 2.17, "Al200–F195": 1.78, "Al200–C202": 2.09, "F195–Al34": 1.78, "F195–Al193": 3.39}}, {"state": "the path's end", "is": "a minimum", "energy_eV": -2.54, "lengths_Å": {"C202–Al193": 1.93, "Al200–F195": 1.78, "Al200–C202": 4.36, "F195–Al34": 1.81, "F195–Al193": 4.17}, "stiff_vibrations_per_cm": [1448, 1451, 3002, 3079, 3089], "bonded_neighbours_Å": {"Al34": "F174 1.77, F150 1.78, F151 1.80, F195 1.81, F153 1.81, F149 1.83", "Al193": "F194 1.82, F181 1.84, C202 1.93, C196 1.94", "F195": "Al200 1.78, Al34 1.81", "Al200": "F195 1.78, F180 1.82, C206 1.91, Cl201 2.11", "C202": "H203 1.09, H205 1.09, H204 1.10, Al193 1.93"}, "bader_charges_e": {"Al34": 2.66, "Al193": 2.46, "F195": -0.91, "Al200": 2.49, "C202": -0.77}, "gap_eV": {"r²SCAN+rVV10": 4.15, "HSE06-D3(BJ)": 5.04}, "dipole_e_Å": 0.62, "other_bonds_since_the_reactants": "F180–Al200 formed, and F183–Al193 parted"}, {"state": "the surface after the step", "is": "a minimum", "lengths_Å": {"C202–Al193": 1.93}, "stiff_vibrations_per_cm": [1449, 1452, 3008, 3084, 3089], "bonded_neighbours_Å": {"Al34": "F151 1.72, F174 1.75, F150 1.75, F149 1.76, F153 1.78", "Al193": "F194 1.81, F181 1.86, C202 1.93, C196 1.94", "C202": "H203 1.09, H204 1.09, H205 1.09, Al193 1.93"}, "bader_charges_e": {"Al34": 2.66, "Al193": 2.46, "C202": -0.78}, "gap_eV": {"r²SCAN+rVV10": 4.14, "HSE06-D3(BJ)": 5.04}, "band_edges_from_the_vacuum_eV": {"r²SCAN+rVV10": {"highest_filled": -7.19, "lowest_empty": -3.04}, "HSE06-D3(BJ)": {"highest_filled": -7.83, "lowest_empty": -2.79}}, "dipole_e_Å": 0.41, "other_bonds_since_the_reactants": "F183–Al193 parted"}, {"state": "the leaving gas", "is": "a molecule of AlCH₃ClF", "lengths_Å": {"Al200–F195": 1.64}, "bonded_neighbours_Å": {"F195": "Al200 1.64", "Al200": "F195 1.64, C206 1.92, Cl201 2.09"}, "bader_charges_e": {"F195": -0.89, "Al200": 2.44}, "homo_lumo_gap_eV": {"r²SCAN+rVV10": 6.89, "HSE06-D3(BJ)": 7.41}}]}, "structures": {"about": "Positions in Å of the reacting groups and the atoms that hold them, with the vacuum along +z. The minima and saddles are r²SCAN+rVV10's. The slab is periodic in its plane, so two bonded atoms may be printed a cell apart.", "the path's start": "Al34 4.10 3.89 14.68; F149 5.82 4.16 14.32; F150 3.83 5.62 14.99; F151 3.69 4.16 12.94; F153 4.31 2.12 14.39; F174 2.36 3.52 14.89; F180 7.24 4.34 16.47; F181 3.20 0.99 16.42; F183 0.93 3.02 16.72; Al193 1.68 1.49 17.48; F194 0.86 0.35 16.30; F195 4.37 3.72 16.43; C196 0.73 0.78 19.00; Al200 3.96 4.53 18.03; Cl201 3.28 2.53 18.87; C202 2.34 5.62 17.90; H203 1.42 5.06 18.08; H204 2.40 6.39 18.67; H205 2.26 6.15 16.96; C206 5.56 5.12 18.92; H207 5.97 6.01 18.42; H208 5.34 5.42 19.95; H209 6.36 4.38 18.94", "the saddle": "Al34 4.13 3.87 14.66; F149 5.83 4.18 14.25; F150 3.83 5.58 15.04; F151 3.67 4.17 12.93; F153 4.31 2.10 14.27; F174 2.37 3.50 14.91; F180 7.23 4.34 16.44; F181 3.22 1.13 16.36; F183 0.86 3.06 16.68; Al193 1.78 1.61 17.35; F194 0.82 0.45 16.35; F195 4.51 3.55 16.34; C196 1.58 0.89 19.11; Al200 4.59 3.69 18.17; Cl201 5.34 1.72 18.62; C202 2.68 4.00 18.65; H203 1.79 3.39 18.81; H204 2.90 4.34 19.68; H205 2.36 4.90 18.11; C206 5.60 5.24 18.73; H207 5.39 6.10 18.08; H208 5.32 5.54 19.74; H209 6.68 5.08 18.72", "the path's end": "Al34 4.03 3.85 14.70; F149 5.80 4.16 14.32; F150 3.84 5.58 15.06; F151 3.64 4.14 12.97; F153 4.31 2.10 14.35; F174 2.33 3.54 15.08; F180 7.09 4.16 16.50; F181 3.52 0.77 16.42; F183 0.25 4.30 16.48; Al193 2.26 0.29 17.68; F194 0.97 0.13 16.41; F195 4.53 3.55 16.42; C196 2.77 -1.50 18.25; Al200 5.79 3.68 17.67; Cl201 6.26 1.69 18.18; C202 1.95 1.90 18.69; H203 1.12 1.79 19.40; H204 2.83 2.16 19.29; H205 1.71 2.76 18.06; C206 5.42 5.11 18.88; H207 5.11 6.01 18.34; H208 4.61 4.86 19.56; H209 6.29 5.37 19.49"}, "notes_on_the_results": {"doubts": ["Al200–C202 parted between intermediate 1 and the path's end, where no saddle was located, so the saddles given are those of other parts of the step.", "The path's start lies 1.24 eV above the adsorbed complex. No path up to it was converged, so a higher saddle may lie there.", "Another proposed path, which might be lower, came to nothing in DFT. It reacted in another way first.", "In the adsorbed complex, from which the barrier counts, the gas is bonded to Al31 and F180 and not to the reacting site. In r²SCAN+rVV10 1.24 eV of that value is its move from there to the path's start."]}, "run_times": ["search for low forms with the learned potential PET-MAD and D3(BJ), 2 runs (199 to 202 atoms): 2,636 to 2,859 s each on 16 vCPUs (AMD EPYC, Intel Xeon).", "r²SCAN+rVV10 relaxation, with the learned potential PET-MAD choosing the steps, 12 runs (196 to 209 atoms): 115 to 354 s each on 16 vCPUs (AMD EPYC, Intel Xeon).", "r²SCAN+rVV10 single point, with a search for lower electronic states, 16 runs (196 to 209 atoms): 101 to 315 s each on 16 vCPUs (AMD EPYC, AMD EPYC 9755, Intel Xeon, Intel Xeon 6975P-C).", "search for a molecule's low forms with the learned potential OrbMol-v2, 2 runs (7 to 10 atoms): 16 to 21 s each on 8 vCPUs (AMD EPYC).", "search for the step's paths with the learned potential PET-MAD and D3(BJ) (209 atoms): 21,146 s on 16 vCPUs (AMD EPYC).", "r²SCAN+rVV10 relaxation of a molecule in the DFT code, with the learned potential PET-MAD choosing the steps, 3 runs (7 to 10 atoms): 19 to 35 s each on 8 vCPUs (AMD EPYC).", "r²SCAN+rVV10 single point of a molecule in the DFT code, with a search for lower electronic states, 5 runs (7 to 10 atoms): 25 to 54 s each on 8 vCPUs (AMD EPYC).", "r²SCAN+rVV10 search for saddles and their ends in the DFT code, with the learned potential PET-MAD choosing the steps (209 atoms): 14,786 s on 16 vCPUs (AMD EPYC).", "rev-vdW-DF2 single point of a molecule in the DFT code, with a search for lower electronic states, 4 runs (7 to 10 atoms): 18 to 37 s each on 8 vCPUs (AMD EPYC).", "RPBE single point of a molecule in the DFT code, with a search for lower electronic states, 4 runs (7 to 10 atoms): 11 to 24 s each on 8 vCPUs (AMD EPYC).", "HSE06-D3(BJ) single point of a molecule in the DFT code, with a search for lower electronic states, 4 runs (7 to 10 atoms): 30 to 42 s each on 8 vCPUs (AMD EPYC).", "ωB97M-V single point of a molecule in the DFT code, with a search for lower electronic states, 2 runs (7 to 10 atoms): 50 to 67 s each on 8 vCPUs (AMD EPYC).", "rev-vdW-DF2 single point, with a search for lower electronic states, 4 runs (196 to 202 atoms): 75 to 168 s each on 16 vCPUs (AMD EPYC).", "RPBE single point, with a search for lower electronic states, 4 runs (196 to 202 atoms): 74 to 93 s each on 16 vCPUs (AMD EPYC, Intel Xeon).", "HSE06-D3(BJ) single point, with a search for lower electronic states (199 atoms): 19 s on one H100.", "ωB97M-V single point, with a search for lower electronic states (199 atoms): 46 s on one H100.", "rev-vdW-DF2 single points on 4 structures in the DFT code, with a search for lower electronic states (209 atoms): 723 s on 16 vCPUs (Intel Xeon).", "RPBE single points on 4 structures in the DFT code, with a search for lower electronic states (209 atoms): 1,679 s on 16 vCPUs (Intel Xeon).", "HSE06-D3(BJ) single points on 4 structures in the DFT code, with a search for lower electronic states (209 atoms): 78 s on one H100.", "ωB97M-V single points on 4 structures in the DFT code, with a search for lower electronic states (209 atoms): 207 s on one H100.", "r²SCAN+rVV10 force constants by finite differences in the DFT code, 5 runs (199 to 209 atoms): 1,169 to 4,853 s each on 16 vCPUs (AMD EPYC, Intel Xeon).", "r²SCAN+rVV10 force constants by finite differences in the DFT code, 2 runs (7 to 10 atoms): 93 to 255 s each on 8 vCPUs (AMD EPYC).", "search for bound states with the learned potential PET-MAD and D3(BJ) (209 atoms): 475 s on 16 vCPUs (Intel Xeon).", "HSE06-D3(BJ) single point, with a search for lower electronic states, 3 runs (196 to 202 atoms): 17 to 22 s each on one H200.", "ωB97M-V single point, with a search for lower electronic states, 3 runs (196 to 202 atoms): 52 to 60 s each on one H200.", "r²SCAN+rVV10 relaxation of a molecule in the DFT code, with the learned potential OrbMol-v2 choosing the steps, 2 runs (7 to 10 atoms): 19 to 20 s each on 16 vCPUs (AMD EPYC).", "a run of the DFT code that needed more memory, 2 runs (7 to 10 atoms): 33 to 47 s each on 8 vCPUs (AMD EPYC).", "ωB97M-V single point of a molecule in the DFT code, with a search for lower electronic states, 2 runs (7 to 10 atoms): 16 to 17 s each on one H200."]}